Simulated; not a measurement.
{"formula": "BaAg2GeTe3S", "space_group": "P1", "property": "refractive index and optical absorption", "method": {"name": "r²SCAN+rVV10 by independent particles, moved to HSE06's gap, without excitons, local fields, phonons or spin–orbit coupling", "program": "dft", "known_error": "In our tests on 54 crystals with direct gaps over 1.2 eV, it missed the refractive index measured below the gap by 3% on average, while Abbe numbers were about a quarter too high, and absorption near the edge was often only half the measured."}, "notes": ["The onsets share the error of HSE06's gap. In our tests on 80 compounds of Cu or Ag, HSE06 missed the measured gap by 0.35 eV on average, and was usually too narrow.", "Coordinates of k are in the reciprocal axes of the conventional cell.", "The remaining notes are on the crystal's structure and ground state.", "r²SCAN+rVV10 puts Cu's and Ag's filled d levels too high, so such a compound's gap is typically 0.6 to 1.1 eV too narrow, and can close."], "caution": "Some of these results are doubtful; see the notes after them.", "structure": {"cell": {"a": 6.524, "b": 7.013, "c": 6.829, "alpha": 114.2, "beta": 114.47, "gamma": 98.97}, "sites": [["Ag", "1a", 0, 0, 0], ["Ag", "1a", 0.2542, 0.241, 0.8432], ["Ba", "1a", 0.2477, 0.6668, 0.5414], ["Ge", "1a", 0.6744, 0.2162, 0.5119], ["Te", "1a", 0.6694, 0.2011, 0.1248], ["Te", "1a", 0.7518, 0.8579, 0.4951], ["Te", "1a", 1.0478, 0.5688, 0.9251], ["S", "1a", 0.3159, 0.2054, 0.4721]], "relaxed_in": "r²SCAN+rVV10", "starting_structure": "a calculated one from the Open Quantum Materials Database"}, "values": {"refractive_index_at_long_wavelengths": 2.94, "electronic_permittivity": 8.63, "refractive_index_at_589_nm": 3.45, "refractive_index_at_589_nm_by_polarisation": {"at 34° from a": 3.15, "at 52° from c": 3.5, "at 36° from b": 3.69}, "birefringence_at_long_wavelengths": 0.224, "birefringence_at_589_nm": 0.54, "abbe_number": null, "onset_of_direct_absorption_at_1_per_μm_eV": 0.67, "onset_above_band_gap_eV": 0.04, "onset_of_direct_absorption_at_10_per_μm_eV": 2.14, "direct_absorption_at_589_nm_per_μm": 8.6, "efficiency_of_an_ideal_solar_cell_0.5_μm_thick_by_direct_absorption_percent": 15.2}, "ground_state": {"method": "r²SCAN+rVV10", "program": "dft", "energy_above_hull_meV_per_atom": 49, "magnetic_order": "none"}, "notes_on_the_results": {"notes": ["Every transition is moved up by 0.40 eV, which makes the least direct gap 0.63 eV, as in HSE06. That is also its band gap.", "The transition across r²SCAN+rVV10's least direct gap, at the zone-boundary point k = (0.5, 0.5, −0.5), is weak: its Kane energy 2|p|²/m is 0.13 eV, as a mean over polarisations. The first transition at that point whose mean Kane energy is 1 eV or more lies 2.48 eV higher.", "Some polarisation reaches 1 per μm at 0.64 eV, and at 1.63 eV all of them do, a spread of 0.99 eV. The first polarisation lies at 43° from b and the last at 36° from a, 75° apart. In between, the strongest absorption falls back to 1.3 per μm, at 1.12 eV.", "Up to 8 eV, the mean ε₂, smoothed by 0.1 eV, has peaks of 0.72 at 0.8 eV and 10 at 4.9 eV.", "Light of 589 nm lies above the direct gap, so the index there is the real part of a complex one, which we haven't tested and which can change fast with the wavelength. The mean index rises by 0.1993 from 656 to 486 nm, for an Abbe number of 12.3, which doesn't count, since the crystal absorbs at or near those wavelengths.", "Sunlight (AM1.5G) offers 61.3 mA/cm² above the band gap of 0.63 eV, of which a film 500 nm thick on a mirror, with no reflection at its front, absorbs 46.9. With only the radiative loss of a perfect absorber with that gap, a film's efficiency would be 15.2%. That is as uncertain as the absorption near the edge.", "The shift exceeds the gap that it corrects, so the strength of the absorption near the edge is uncertain. If p, d or f levels of Te form a band edge, spin–orbit coupling mixes them, which can brighten a weak or forbidden transition, though not one that parity forbids, and can shrink the spread between polarisations.", "The remaining notes are on the crystal's structure and ground state.", "The crystal's relaxation moved far from the starting structure."]}, "run_times": {"this_property": ["HSE06 single point with band energies, 2 runs (8 atoms, 4×4×4 k-mesh): 45 s (bands at 7 k-points) and 46 s (bands at 2 k-points) on 16 vCPUs (AMD EPYC).", "HSE06 single point (8 atoms, 4×4×4 k-mesh): 2.7 min on 16 vCPUs (AMD EPYC).", "r²SCAN+rVV10 single point with independent-particle optics, 2 runs (8 atoms, 150 k-points): 28 s (1 k-point for the optics, 16 empty bands) and 3.1 min (48 empty bands, k·p interpolation between the k-points) on 16 vCPUs (AMD EPYC).", "Together these used 2.1 vCPU-hours."]}}